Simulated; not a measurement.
{"formula": "ScMo", "space_group": "P4/nmm", "property": "optical response and colour of a metal", "method": {"name": "r²SCAN", "program": "dft", "known_error": "In our tests on 21 metals, its reflectance near 633 nm missed the measured one by 4 percentage points in the median, but by 19 to 28 in copper, TiN and AuAl₂, and in an earlier test by 38 in VN."}, "notes": ["The spectrum is that of independent particles, without local fields or spin–orbit coupling. The free electrons' damping isn't calculated, but taken as 0.1 eV. The transitions between bands are smeared by 0.1 eV, and their lifetimes, which would smooth peaks and dips, are left out.", "A reflectance is a flat surface's at normal incidence, and the colour is that of its mirror reflection in daylight. They and ε are means over polarisations. The film is free-standing and has that mean ε, and the sunlight is AM1.5G. The sphere is far smaller than the wavelength, and a value for a range is a mean over photon energy. The dip is the lowest clear local minimum from 390 to 750 nm, and its place is only rough.", "The lowest plasmon is taken as the first energy at which ε₁ rises through zero with an ε₂ under 2, or under 5 if that zero is sharp. The strongest peak of energy loss can lie far higher. Over 8 eV ε₁ often grazes zero, so the plasmon can be many eV wide, and another zero could have counted. Its energy hasn't been tested against measurement."], "structure": {"origin_choice": 2, "cell": {"a": 3.218, "c": 7.548}, "sites": [["Sc", "2c", 0.25, 0.25, 0.1739], ["Mo", "2c", 0.25, 0.25, 0.5921]], "relaxed_in": "r²SCAN", "starting_structure": "a calculated one from the Alexandria database"}, "values": {"unscreened_plasma_energy_of_free_electrons_eV": 3.86, "least_unscreened_plasma_energy_over_polarisations_eV": 2.65, "polarisation_of_plasmon_and_onset": "across c", "lowest_plasmon_eV": 11.46, "interband_onset_eV": null, "reflectance_percent": {"450 nm": 49, "550 nm": 53, "633 nm": 55, "650 nm": 56}, "permittivity_at_633_nm": {"ε1": 0.28, "ε2": 23}, "dip_in_reflectance": {"wavelength_nm": 440, "reflectance_percent": 49}, "interband_ε2": {"0.5 eV": 58, "0.75 eV": 47, "1 eV": 47, "1.25 eV": 36, "1.5 eV": 30, "2 eV": 22, "3 eV": 19, "5 eV": 11}, "colour_CIELAB": {"L*": 78, "a*": 0, "b*": 3, "C*": 3}, "sunlight_absorbed_by_an_opaque_piece_percent": 41, "daylight_through_a_10_nm_film_percent": 21, "width_of_hyperbolic_range_eV": 0.0, "absorption_of_a_small_sphere_in_water_um2_per_um3": {"400 to 700 nm": 12, "700 to 1350 nm": 4.4}, "mean_interband_ε2_from_800_to_2500_nm": 43}, "ground_state": {"method": "r²SCAN", "program": "dft", "energy_above_hull_meV_per_atom": 19, "magnetic_order": "none"}, "notes_on_the_results": {"notes": ["The free electrons' plasma energy is 3.86 eV (4.3 across c and 2.6 along c). The plasmon is given for light polarised across c, where the crystal conducts best. That polarisation's ε₁ first rises through zero at 0.71 eV, but with an ε₂ of 43 that is too damped to count as a plasmon. The lowest zero that is sharp, or has little loss, is the plasmon at 11.46 eV.", "Up to 8 eV, the mean ε₂ of the transitions between bands has local peaks of 61 at 0.5 eV and 20 at 3.2 eV. For light polarised across c, the ε₂ of the transitions between bands is already over 1 at 0.3 eV, the lowest energy that is looked at, so no onset is given. A clear window, in which it stays under 1 just above the plasmon, is looked for only where the plasmon lies under 5 eV.", "At 633 nm, by axis, ε is 1.1 + 26i across c and −1.4 + 15i along c. Depending on the polarisation, it reflects 57% across c and 51% along c, a contrast of 6 points.", "The absorption of a small sphere of it in water has no strong, clear peak between 0.5 and 5 eV, but rises to 42 μm² per μm³ by 5 eV. The sphere's plasmon needs ε₁ near −3.5 and a small ε₂.", "From 2.18 eV to 2.85 eV, ε₁ is negative for one polarisation and positive for another, and that is the widest of several such stretches. But to count as hyperbolic it has to be larger in size than ε₂ in both, and no such range is 0.05 eV wide. Within that stretch it comes nearest at 2.52 eV, where ε is −3.8 + 20i across c and 6.0 + 12i along c."]}, "run_times": {"this_property": ["r²SCAN single point with independent-particle optics (4 atoms, 726 k-points, 363-point k-mesh for the optics, 70 bands, k·p interpolation between the k-points): 36 s on 4 vCPUs (AMD EPYC)."]}}